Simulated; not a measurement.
{"formula": "TaMn2", "space_group": "P6_3/mmc", "property": "relaxed structure and ground state", "method": {"name": "vdW-DF2", "program": "VASP 6.6.1", "in_general": "The crystal is relaxed with density functional theory in VASP, a plane-wave PAW code, using vdW-DF2, a nonlocal van der Waals functional, with spin. DFT starts from a learned potential's guess (PET-MAD or PET-OMat) where that lies near the starting structure, and from the starting structure too where the guess goes far. A few collinear magnetic orders are tried wherever a moment survives, and the relaxation keeps the starting symmetry unless such an order lowers it. All this is at 0 K, for perfectly ordered crystals, without zero-point energy, spin–orbit coupling or a Hubbard U. VASP gives the energies, forces and stresses, and our own optimiser moves the atoms and the cell, with the stress corrected for the finite cutoff.", "caveats": ["This functional's exchange is a GGA's, which makes a magnetic insulator's gap far too narrow, or closes it. In our test rev-vdW-DF2 gave NiCl₂ 1.0 eV, where HSE06 gave 4.2."]}, "notes": ["This functional's exchange is a GGA's, which makes a magnetic insulator's gap far too narrow, or closes it. In our test rev-vdW-DF2 gave NiCl₂ 1.0 eV, where HSE06 gave 4.2."], "structure": {"cell": {"a": 4.894, "c": 8.072}, "sites": [["Ta", "4f", "1/3", "2/3", 0.0643], ["Mn", "2a", 0, 0, 0], ["Mn", "6h", 0.8282, 0.6564, 0.25]], "relaxed_in": "vdW-DF2", "starting_structure": "a calculated one from the Materials Project", "before_relaxation": {"space_group": "P6_3/mmc", "cell": {"a": 4.952, "c": 7.869}, "sites": [["Ta", "4f", "1/3", "2/3", 0.0603], ["Mn", "2a", 0, 0, 0], ["Mn", "6h", 0.8301, 0.6602, 0.25]]}}, "values": {"volume_Å3_per_atom": 13.95, "density_g_per_cm3": 11.54, "formation_energy_eV_per_atom": -0.226, "band_gap_eV": 0.0, "magnetic_order": "antiferromagnetic", "net_spin_moment_μB_per_formula_unit": 0.0, "largest_atomic_spin_moment_μB": 1.08}, "notes_on_the_results": {"notes": ["Relaxed TaMn₂: space group P6_3/mmc, 12 atoms in the primitive cell, 13.95 Å³ per atom, 11.54 g/cm³", "Neighbours: Ta has 12 Mn (9 at 2.87 and 3 at 2.88 Å) and 4 Ta (1 at 3.00 and 3 at 3.01 Å). Mn1 has 6 Mn at 2.49 Å and 6 Ta at 2.87 Å [icosahedron]. Mn2 has 6 Mn (2 at 2.37, 2 at 2.49 and 2 at 2.52 Å) and 6 Ta (4 at 2.87 and 2 at 2.88 Å) [icosahedron].", "Formation energy: −0.226 eV per atom, from bcc Ta (space group Im-3m) and antiferromagnetic γ-Mn (space group I4/mmm, not its usual form).", "Magnetism: antiferromagnetic, with no net moment. Spins are opposed in 2/3 of the Mn2–Mn2 pairs at 2.37 Å and in none of the Mn1–Mn2 pairs at 2.49 Å. The moments within atomic spheres, whose radii are about 0.4 of each atom's shortest bond and so grow with it, are Ta ±0.03; Mn1 ±1.08; Mn2 ±0.94 and ±0.79 μB.", "This is the lowest state found from 30 collinear starts. On the structure relaxed from parallel spins, rougher runs with fewer k-points give the states these energies in meV per Mn, by the share of pairs that are opposed: this order (2/3 of Mn2–Mn2 at 2.37 Å, none of Mn1–Mn2 at 2.48 Å, none of Mn1–Mn1 at 4.02 Å and 2/3 at 4.89 Å), −10.3; none of Mn2–Mn2 at 2.37 Å, half of Mn1–Mn2 at 2.48 Å, none of Mn1–Mn1 at 4.02 Å and none at 4.89 Å (0.3 to 0.8 μB on Mn), −0.6; parallel on Mn1 and Mn2 with the smaller Mn2 opposed (0.3 to 0.8 μB on Mn), −0.5; parallel (0.4 to 0.9 μB on Mn), 0. With each relaxed and with the full k-points, this state lies 12.7 meV per Mn below the state that is the list's zero. The list leaves out further states, from +0.3 up.", "This order strains the crystal by up to 0.4% and shifts atoms by up to 0.02 Å, which is averaged out in the structure above.", "Band gap (vdW-DF2): none, so it is a metal. The density of states at the Fermi level, averaged over about 0.1 eV, is 1.13 per eV per atom."]}, "run_times": {"this_calculation": ["VASP, vdW-DF2 single point, 30 runs (12 atoms): from 98 s (196 k-points, light settings) to 39 min (196 k-points, spin-polarised, light settings) on 16 vCPUs, summing to 5.4 h.", "VASP, vdW-DF2 single point, 7 runs (24 atoms, spin-polarised): from 14 min (96 k-points, light settings) to 35 min (160 k-points) on 32 vCPUs, summing to 2.8 h.", "The learned potential PET-OMat, finite-difference Hessian to precondition DFT's relaxation, 5 runs: from 9 s (12 atoms) to 17 s (24 atoms) on 4 vCPUs (AMD EPYC), summing to 69 s.", "VASP, vdW-DF2 relaxation, 3 runs (12 atoms, 144 k-points, spin-polarised): from 27 min (8 steps) to 42 min (9 steps) on 16 vCPUs (AMD EPYC), summing to 1.7 h.", "VASP, vdW-DF2 relaxation, 2 runs (24 atoms, spin-polarised): 81 min (54 k-points, 11 steps) and 2.0 h (60 k-points, 15 steps) on 32 vCPUs (AMD EPYC).", "VASP, vdW-DF2 single point with band energies (24 atoms, 144 k-points, bands at 87 k-points, spin-polarised): 43 min on 32 vCPUs (Intel Xeon).", "Together these used 335 vCPU-hours."]}}